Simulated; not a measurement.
{"formula": "Sr2Mg3Cd", "space_group": "R-3m", "property": "relaxed structure and formation energy", "method": {"name": "r²SCAN", "program": "dft", "known_error": "On alloys and other crystals with few anions or none in our tests, it missed measured formation enthalpies by 0.05 eV per atom and volumes by 1.5% on average. Its competing phases and elements may have used any of our builds. Put on one zero, their energies agreed within 0.13 meV per atom in nine of ten, but about one magnetic run in fifty ended in another state."}, "notes": ["A learned potential took the relaxation's first steps, and DFT finished it. No distortion of lower symmetry was looked for, except any that an order of spins or orbitals brings, so the crystal may be unstable against one.", "The hull is built from a list of measured and predicted phases of these elements, in the same method. Most of those were relaxed by a learned potential and then loosely by DFT, which in a few left the potential's cell as it was.", "The states at the Fermi level are averaged over about 0.1 eV.", "The formation energy is relative to fcc Sr (ferromagnetic in r²SCAN, unlike the real metal; the moments lower that metal by about 8 meV per Sr atom), hcp Mg and hcp Cd."], "caution": "Some of these results are doubtful; see the notes after them.", "structure": {"cell": {"a": 6.335, "c": 15.613}, "sites": [["Sr", "6c", 0, 0, 0.3739], ["Mg", "9d", 0.5, 0, 0.5], ["Cd", "3a", 0, 0, 0]], "relaxed_in": "r²SCAN", "before_relaxation": {"source": "a calculated one, made by putting other elements into a structure from the Materials Project or the Crystallography Open Database and relaxing it with the learned potential PET-OMat", "space_group": "R-3m", "cell": {"a": 6.348, "c": 15.535}, "sites": [["Sr", "6c", 0, 0, 0.3745], ["Mg", "9d", 0.5, 0, 0.5], ["Cd", "3a", 0, 0, 0]]}}, "values": {"formation_energy_eV_per_atom": -0.178, "energy_above_hull_meV_per_atom": 15, "cohesive_energy_eV_per_atom": 1.81, "band_gap_eV": 0.0, "states_at_fermi_level_per_eV_per_atom": 0.73, "unenhanced_sommerfeld_coefficient_mJ_per_K2_per_mol_of_atoms": 1.71, "density_g_per_cm3": 3.31, "volume_Å3_per_atom": 30.14, "magnetic_order": "none", "dimensions_of_bonding": 3, "is_polar": false, "nearest_neighbours_Å": {"Mg–Mg": 3.17, "Mg–Cd": 3.18, "Sr–Cd": 3.71}, "neighbours": {"Sr": "3 Cd at 3.71 Å, 9 Mg (3 at 3.72 and 6 at 3.73 Å) and 4 Sr (3 at 3.87 and 1 at 3.94 Å)", "Mg": "4 Mg at 3.17 Å, 2 Cd at 3.18 Å and 6 Sr (2 at 3.72 and 4 at 3.73 Å) [icosahedron]", "Cd": "6 Mg at 3.18 Å and 6 Sr at 3.71 Å [icosahedron]"}, "lowest_mixture_of_other_formulas": [{"formula": "SrMg2", "space_group": "P6_3/mmc", "share_of_atoms": 0.5, "formation_energy_eV_per_atom": -0.111, "structure_is_from": "the Materials Project"}, {"formula": "SrMgCd", "space_group": "P4/nmm", "share_of_atoms": 0.5, "formation_energy_eV_per_atom": -0.251, "structure_is_from": "Alexandria"}], "energy_above_that_mixture_meV_per_atom": 3}, "notes_on_the_results": {"notes": ["The crystal lies 15 meV per atom above another structure of this formula, one built by analogy with a form of Th₂Mg₃Cd, in space group P6_3/mmc. That structure has a formation energy of −0.193 eV per atom and 29.9 Å³ per atom, and is listed with 12 atoms in its primitive cell. On its own mesh of k-points, that structure's gap is zero in r²SCAN.", "The relaxed crystal is itself among the listed phases, one from Alexandria.", "No lower state came from starting with parallel or opposed spins."]}, "run_times": {"relaxation_and_ground_state": ["The learned potential PET-MAD, first guess at the structure, which DFT may not use (6 atoms): 15 s on 4 vCPUs (AMD EPYC).", "r²SCAN single point, 8 runs: from 9 s (6 atoms, 6×6×6 k-mesh, light settings) to 22 s (6 atoms, 6×6×6 k-mesh, spin-polarised, light settings) on 4 vCPUs (Intel Xeon), summing to 1.9 min.", "r²SCAN single point, 2 runs (12 atoms, 108 k-points, spin-polarised, light settings): 9 to 12 s each on 16 vCPUs (Intel Xeon).", "r²SCAN relaxation (6 atoms, 6×6×6 k-mesh, 5 steps): 18 s on 4 vCPUs (Intel Xeon).", "r²SCAN single point with band energies (6 atoms, 6×6×6 k-mesh, bands at 162 k-points): 28 s on 4 vCPUs (Intel Xeon).", "Together these used 17 vCPU-minutes."]}}